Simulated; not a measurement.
{"formula": "ZnUSbO6", "space_group": "P-31c", "property": "relaxed structure and formation energy", "method": {"name": "r²SCAN+U (U = 1 eV on uranium)", "program": "dft", "known_error": "On oxides and halides of Ce and uranium in our tests, it missed measured formation enthalpies by 0.04 eV per atom on average."}, "notes": ["A learned potential took the relaxation's first steps, and DFT finished it. No distortion of lower symmetry was looked for, except any that an order of spins or orbitals brings, so the crystal may be unstable against one.", "The values with spin–orbit coupling rest on a further run, with no atom moved and the spins started along c. All the others leave it out.", "The hull is built from a list of measured and predicted phases of these elements, in the same method. Most of those were relaxed by a learned potential and then loosely by DFT, which in a few left the potential's cell as it was.", "The energies of the metals with a U, and of O₂, F₂ and Cl₂, each have a shift that is fitted to measured formation enthalpies.", "Our list of phases has no other structure of this formula, so none was compared.", "The moments on uranium are the spins alone, without the orbital moment, which opposes the spin and is usually as large or larger. The real moments on uranium, and their order, may be quite different, or they may vanish.", "Uranium has no stable isotope, so this crystal is radioactive.", "The formation energy isn't corrected for spin–orbit coupling.", "In our tests on UO₂, CeO₂ and CeF₃, the gap in r²SCAN+U was about 1 to 3 eV too narrow (against the measured gaps in Chen and Kaltsoyannis, J. Phys. Chem. C 126, 11426, 2022; Lukens et al., Chemical Science, 2023; and Itoh et al., Journal of Luminescence, 2009).", "With spin–orbit coupling a gap in r²SCAN+U is usually too narrow, so it needn't be nearer the real one than the gap without.", "r²SCAN+U can choose the wrong magnetic order, or give one to a crystal that really has none."], "caution": "Some of these results are doubtful; see the notes after them.", "structure": {"cell": {"a": 5.191, "c": 9.507}, "sites": [["Zn", "2c", "1/3", "2/3", 0.25], ["U", "2b", 0, 0, 0], ["Sb", "2d", "2/3", "1/3", 0.25], ["O", "12i", 0.0168, 0.3495, 0.6331]], "relaxed_in": "r²SCAN+U (U = 1 eV on uranium)", "before_relaxation": {"source": "a calculated one from the Alexandria database", "space_group": "P-31c", "cell": {"a": 5.253, "c": 9.571}, "sites": [["Zn", "2c", "1/3", "2/3", 0.25], ["U", "2b", 0, 0, 0], ["Sb", "2d", "2/3", "1/3", 0.25], ["O", "12i", 0.0177, 0.3477, 0.6321]]}}, "values": {"formation_energy_eV_per_atom": -2.382, "energy_above_hull_meV_per_atom": 13, "band_gap_eV": 2.29, "gap_is_direct": true, "least_direct_gap_eV": 2.29, "density_g_per_cm3": 7.8, "volume_Å3_per_atom": 12.33, "magnetic_order": "antiferromagnetic", "kind_of_order_is_decided_in_this_method": true, "net_moment_μB_per_formula_unit": 0.0, "band_gap_with_spin_orbit_eV": 2.12, "dimensions_of_bonding": 3, "is_polar": false, "nearest_neighbours_Å": {"Sb–O": 1.99, "Zn–O": 2.1, "U–O": 2.18}, "neighbours": {"Zn": "6 O at 2.10 Å [ZnO₆ octahedron, angles 83 to 94°]", "U": "6 O at 2.18 Å [UO₆ octahedron]", "Sb": "6 O at 1.99 Å [SbO₆ octahedron]", "O": "1 Sb at 1.99 Å, 1 Zn at 2.10 Å and 1 U at 2.18 Å"}, "shortest_distances_of_other_pairs_Å": {"Zn–Sb": 3.0, "Zn–U": 3.83, "U–Sb": 3.83}, "lowest_mixture_of_other_formulas": [{"formula": "ZnSb2O6", "space_group": "P4_2/mnm", "share_of_atoms": 0.417, "formation_energy_eV_per_atom": -1.703, "structure_is_from": "the Materials Project"}, {"formula": "U2O5", "space_group": "C2/c", "share_of_atoms": 0.389, "formation_energy_eV_per_atom": -3.477, "structure_is_by_analogy": true}, {"formula": "Zn7Sb2O12", "space_group": "Cmme", "share_of_atoms": 0.194, "formation_energy_eV_per_atom": -1.715}], "energy_above_that_mixture_meV_per_atom": 13}, "notes_on_the_results": {"notes": ["Through its 6 O, Zn shares edges with 3 Sb, and corners with 6 U. Through its 6 O, U shares corners with 6 Zn and 6 Sb. Through its 6 O, Sb shares edges with 3 Zn, and corners with 6 U.", "The formation energy is relative to hcp Zn, uranium's fitted energy, rhombohedral Sb and O₂'s fitted energy.", "Occupations of the f shells' natural orbitals, out of 1 for each spin, with U = 1 eV on uranium: U, majority 1.00, 0.21 × 3, 0.08 × 2, 0.06 and minority 0.16 × 2, 0.15, 0.08 × 2, 0.06, 0.00. These 5f orbitals are found without spin–orbit coupling, which would mix them, so the real states are combinations of them.", "The electrons with a U may settle in several states, and this is the lowest that a search found in this cell.", "The band gap is direct, at Γ."]}, "run_times": {"relaxation_and_ground_state": ["The learned potential PET-OMat, first guess at the structure, which DFT may not use (18 atoms): 13 s on 4 vCPUs (AMD EPYC).", "r²SCAN+U single point, 8 runs: from 8 s (18 atoms, 32 k-points, light settings) to 52 s (18 atoms, 48 k-points, spin-polarised) on 4 vCPUs (Intel Xeon), summing to 3.6 min.", "r²SCAN+U single point, 6 runs (spin-polarised): from 19 s (36 atoms, 16 k-points, light settings) to 52 s (72 atoms, 8 k-points, light settings) on 16 vCPUs (Intel Xeon), summing to 2.9 min.", "r²SCAN+U search for the lowest filling of the orbitals, 2 runs (18 atoms, 12 k-points, spin-polarised, light settings): 11 s to 2.1 min each on 4 vCPUs (Intel Xeon).", "r²SCAN+U relaxation (18 atoms, 48 k-points, spin-polarised, 5 steps): 55 s on 16 vCPUs (Intel Xeon).", "r²SCAN+U single point with band energies, 2 runs (18 atoms, 196 k-points, spin-polarised): 35 s (bands at 4 k-points) and 40 s (bands at 72 k-points) on 16 vCPUs (Intel Xeon).", "r²SCAN+U single point with band energies (18 atoms, 32 k-points, bands at 9 k-points, spin-polarised): 43 s on 4 vCPUs (Intel Xeon).", "r²SCAN+U+SOC single point with band energies, 2 runs (18 atoms, 32 k-points): 1.8 min (bands at 9 k-points) and 4.0 min (with a search for the band edges over many further k-points) on 16 vCPUs (Intel Xeon).", "Together these used 3.4 vCPU-hours."]}}